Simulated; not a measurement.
{"formula": "Y6Pd2Au", "space_group": "Immm", "property": "orbital make-up of the electronic states", "method": {"name": "r²SCAN, with Löwdin's projections of the states", "program": "our DFT code", "known_error": "In our tests on 61 crystals, our DFT code and VASP agreed within 0.05 eV on a centre and 1 point on a share nine times in ten, but another choice of orbitals often changes a share by 10 to 60% of itself, and typically moves a centre by 0.1 eV, or by 0.3 for an early metal's d and 0.7 for a metal's p."}, "notes": ["Our DFT code projects the states on free atoms' orbitals, made orthogonal by Löwdin's method, and our own script averages over energy, so counts and shares are approximate.", "A shell's centre is the mean energy of the middle 80% of its filled states, over all its element's atoms, and its marks are the means around their 10% and 90% points. Its count includes its share of the bonds, so a formally empty shell has one too.", "Energies are from the Fermi level, and states are counted down to −12 eV, or −17 for Y 4d. A shell may have gaps between its marks, so its centre is a mean and needn't be a level. Weight in a distant band can pull a mark far out, and the centre too.", "Densities of states are of both spins, and are converged to about 5%, except beside narrow peaks and in dips. Those at the Fermi level are averaged over about 0.1 eV, so beside a steep edge they take in its tail.", "The rest of the states lies in shells that aren't named, such as most elements' outer s, or in no orbital, as between the atoms. Most metals' empty p shells aren't projected on, so their neighbours' counts and shares take in part of that weight.", "The d shell of Y is wide enough to take in part of the neighbours' states, so its weight in the filled states and at the Fermi level can be too high.", "These states are calculated without spin–orbit coupling, which would split Au 5d."], "values": {"filled_shells": {"Y 4d": {"electrons_per_atom": 2.0, "centre_eV": -1.57, "lower_mark_eV": -4.3, "upper_mark_eV": -0.2}, "Pd 4d": {"electrons_per_atom": 9.3, "centre_eV": -3.72, "lower_mark_eV": -4.4, "upper_mark_eV": -2.9}, "Au 5d": {"electrons_per_atom": 9.5, "centre_eV": -4.77, "lower_mark_eV": -5.2, "upper_mark_eV": -4.2}}, "states_at_the_fermi_level_per_eV_per_atom": 0.91, "mean_states_per_eV_per_atom_in_ranges_from_the_fermi_level": {"−1.5 to 0 eV": 0.72, "−0.3 to 0 eV": 0.89, "0 to 0.3 eV": 0.8, "0 to 1.5 eV": 1.17}, "shares_at_the_fermi_level_percent": {"Y 4d": 76, "Pd 4d": 3, "Au 5d": 1, "the rest": 20}, "states_at_the_fermi_level_per_eV_per_atom_of_its_element": {"Y 4d": 1.04, "Pd 4d": 0.11, "Au 5d": 0.12}}, "structure": {"cell": {"a": 9.441, "b": 9.743, "c": 10.127}, "sites": [["Y", "8l", 0, 0.3123, 0.2421], ["Y", "8m", 0.2005, 0, 0.1678], ["Y", "8n", 0.2818, 0.3226, 0], ["Pd", "4g", 0, 0.1577, 0], ["Pd", "4i", 0, 0, 0.3667], ["Au", "2b", 0, 0.5, 0.5], ["Au", "2d", 0.5, 0, 0.5]], "relaxed_in": "r²SCAN", "starting_structure": "a calculated one from the Alexandria database"}, "ground_state": {"method": "r²SCAN", "program": "our DFT code", "energy_above_hull_meV_per_atom": 44, "magnetic_order": "none"}, "notes_on_the_results": {"notes": ["Within 1.5 eV of the Fermi level the density of states, per eV and atom and averaged over about 0.1 eV, is highest (1.63) at +1.30 eV. Within 1.5 eV of the Fermi level it is lowest (0.43) at −1.30 eV."]}, "run_times": {"this_property": ["Our DFT code, r²SCAN single point with density of states (18 atoms, 6×6×6 k-mesh, 10×10×10 k-mesh for the density of states): 2.5 min on 16 vCPUs (Intel Xeon)."]}}